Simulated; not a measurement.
{"formula": "Sr2MgNiSn6", "space_group": "P-3m1", "property": "Mössbauer parameters", "of": {"nucleus": "119Sn"}, "method": {"name": "r²SCAN", "program": "dft", "known_error": "In our tests its isomer shifts missed 27 measured ones by 0.12 mm/s on average, and its splittings were typically a quarter off, and too large for tin(II)."}, "notes": ["The parameters are for atoms at rest. Velocities are for the γ ray of 23.87 keV. The splitting has the sign of eQVzz, for the excited level's tabulated quadrupole moment Q of −132 mb (Stone, IAEA, INDC(NDS)-0833, 2021).", "The isomer shift is against CaSnO₃ or SnO₂, from the density at the nucleus by a straight line that is fitted to the measured shifts of 27 sites. How well it ranks similar crystals hasn't been tested.", "Spin–orbit coupling is left out, which can move the gradients at and beside Sn. In our tests it moved some heavy elements' by next to nothing, and Bi's in Bi₂Se₃ by over half.", "Where the asymmetry is near 1, the signs and Vzz's axis say little.", "The remaining notes are on the crystal's structure and ground state.", "r²SCAN puts grey tin, the reference for Sn, about 0.1 eV per atom too far below white tin, the metal (against the real difference in Mehl et al., arXiv:2010.07168). So a metal's formation energy can be about 0.1 eV too high for each Sn atom, as our fit to measured intermetallics also finds, with a wide scatter. That changes its energy above the hull only where elemental Sn is a competing phase."], "values": {"sites": {"Sn": {"isomer_shift_mm_per_s": 2.26, "quadrupole_splitting_mm_per_s": -0.19, "Vzz_1e21_V_per_m2": 2.04, "asymmetry": 0.82, "Vzz_axis": "at right angles to c"}}}, "structure": {"cell": {"a": 6.954, "c": 6.402}, "sites": [["Sr", "2d", "1/3", "2/3", 0.1845], ["Mg", "1a", 0, 0, 0], ["Ni", "1b", 0, 0, 0.5], ["Sn", "6i", 0.1891, 0.8109, 0.698]], "relaxed_in": "r²SCAN", "starting_structure": "a calculated one from the Alexandria database"}, "ground_state": {"method": "r²SCAN", "program": "dft", "energy_above_hull_meV_per_atom": 129, "magnetic_order": "none"}, "notes_on_the_results": {"notes": ["At Sn, a coarser mesh of k-points changes the quadrupole splitting by 0.01 mm/s.", "By Löwdin's projections, Sn's valence shell holds 1.51 s and 2.81 p electrons, of which the p orbital along the axis of Vzz holds 0.91 electrons, and the two across it 0.95 each on average. These counts move charge from anions to cations, so they compare only between sites with like neighbours, and to about 0.03 electron. In our tests an imbalance of under 0.2 electron followed the gradient poorly. In a few test crystals an s electron was worth about +3.6 mm/s of shift, and a p electron −0.4."]}, "run_times": {"this_property": ["r²SCAN single point with electric field gradients, 2 runs (10 atoms): 12 s (1,440 k-points) and 12 s (810 k-points) on 16 vCPUs (AMD EPYC).", "r²SCAN single point (10 atoms, 384 k-points): 58 s on 4 vCPUs (Intel Xeon).", "Together these used 10 vCPU-minutes."]}}